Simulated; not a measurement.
{"formula": "Tl2InSe3", "space_group": "C2/c", "property": "optical response and colour of a metal", "method": {"name": "r²SCAN+rVV10", "program": "dft", "known_error": "In our tests on 21 metals, its reflectance near 633 nm missed the measured one by 4 percentage points in the median, but by 19 to 28 in copper, TiN and AuAl₂, and in an earlier test by 38 in VN."}, "notes": ["The spectrum is that of independent particles, without local fields or spin–orbit coupling. The free electrons' damping isn't calculated, but taken as 0.1 eV. The transitions between bands are smeared by 0.1 eV, and their lifetimes, which would smooth peaks and dips, are left out.", "A reflectance is a flat surface's at normal incidence, and the colour is that of its mirror reflection in daylight. They and ε are means over polarisations. The film is free-standing and has that mean ε, and the sunlight is AM1.5G. The sphere is far smaller than the wavelength, and a value for a range is a mean over photon energy. The dip is the lowest clear local minimum from 390 to 750 nm, and its place is only rough.", "The lowest plasmon is taken as the first energy at which ε₁ rises through zero with an ε₂ under 2, or under 5 if that zero is sharp. The strongest peak of energy loss can lie far higher. Over 8 eV ε₁ often grazes zero, so the plasmon can be many eV wide, and another zero could have counted. Its energy hasn't been tested against measurement."], "values": {"unscreened_plasma_energy_of_free_electrons_eV": 3.0, "least_unscreened_plasma_energy_over_polarisations_eV": 1.41, "polarisation_of_plasmon_and_onset": "in the direction in which the crystal conducts best", "lowest_plasmon_eV": 13.81, "interband_onset_eV": null, "reflectance_percent": {"450 nm": 34, "550 nm": 39, "633 nm": 42, "650 nm": 42}, "permittivity_at_633_nm": {"ε1": 4.8, "ε2": 14}, "dip_in_reflectance": {"wavelength_nm": 460, "reflectance_percent": 34}, "interband_ε2": {"0.5 eV": 23, "0.75 eV": 8.8, "1 eV": 4.8, "1.25 eV": 3.8, "1.5 eV": 6.0, "2 eV": 13, "3 eV": 9.4, "5 eV": 8.4}, "colour_CIELAB": {"L*": 69, "a*": 2, "b*": 5, "C*": 6}, "sunlight_absorbed_by_an_opaque_piece_percent": 60, "daylight_through_a_10_nm_film_percent": 41, "width_of_hyperbolic_range_eV": 0.43, "absorption_of_a_small_sphere_in_water_um2_per_um3": {"400 to 700 nm": 13, "700 to 1350 nm": 6.2}, "mean_interband_ε2_from_800_to_2500_nm": 7.4}, "structure": {"cell": {"a": 13.458, "b": 6.37, "c": 7.99, "beta": 107.27}, "sites": [["Tl", "8f", 0.1722, 0.0033, 0.0857], ["In", "4e", 0, 0.4309, 0.25], ["Se", "4e", 0, 0.0105, 0.25], ["Se", "8f", 0.1406, 0.5003, 0.0706]], "relaxed_in": "r²SCAN+rVV10", "starting_structure": "a calculated one from the Alexandria database"}, "ground_state": {"method": "r²SCAN+rVV10", "program": "dft", "energy_above_hull_meV_per_atom": 65, "magnetic_order": "none"}, "notes_on_the_results": {"notes": ["The free electrons' plasma energy is 3.00 eV (3.9 nearly perpendicular to the bc plane, 3.1 at 3° from c and 1.4 along b). The plasmon is given for light polarised in the direction in which the crystal conducts best. That polarisation's ε₁ first rises through zero at 1.25 eV, but with an ε₂ of 5.1 that is too damped to count as a plasmon. The lowest zero that is sharp, or has little loss, is the plasmon at 13.81 eV.", "Up to 8 eV, the mean ε₂ of the transitions between bands has local peaks of 15 at 1.9 eV and 11 at 4.2 eV. For light polarised in the direction in which the crystal conducts best, the ε₂ of the transitions between bands is already over 1 at 0.3 eV, the lowest energy that is looked at, so no onset is given. A clear window, in which it stays under 1 just above the plasmon, is looked for only where the plasmon lies under 5 eV.", "At 633 nm, by axis, ε is 0.22 + 24i perpendicular to the bc plane, 5.9 + 14i along c and 8.4 + 4.3i along b. Depending on the polarisation, the reflectance runs from 27 to 56%, a contrast of 29 points.", "Between 0.5 and 5 eV, a small sphere of it in water absorbs with its most prominent peak at 1.17 eV, where its cross-section for each volume is 11 μm² per μm³ and ε is −3.7 + 5.2i for the polarisation that absorbs most. By 5 eV that cross-section has risen further, to 56. The sphere's plasmon needs ε₁ near −3.5 and a small ε₂.", "From 0.70 eV to 1.13 eV the crystal is hyperbolic: ε₁ is negative for one polarisation and positive for another, and in both larger in size than ε₂. The loss matters least at 0.75 eV, where ε is −31 + 18i nearly perpendicular to the bc plane and 3.8 + 2.1i along b. Its lower end is set by the positive ε₁, and just beyond it ε is 2.7 + 2.8i along b. Its upper end is set by the negative ε₁, and just beyond it ε is −5.2 + 5.4i perpendicular to the bc plane."]}, "run_times": {"this_property": ["r²SCAN+rVV10 single point with independent-particle optics (12 atoms, 245 k-points, 178 bands, k·p interpolation between the k-points): 1.9 min on 16 vCPUs (Intel Xeon)."]}}